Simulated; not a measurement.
{"formula": "CuGaTe2", "space_group": "I-42d", "property": "the band gap in the modified Becke–Johnson potential, a semilocal stand-in for a hybrid", "method": {"name": "the mBJ potential, starting from the crystal as relaxed in r²SCAN+rVV10", "program": "VASP 6.6.1", "run_in": "mBJ", "in_general": "Tran and Blaha's potential (2009) is made for gaps. It is self-consistent on the ground state's structure and magnetic order, without spin–orbit coupling. In our tests against measured gaps, it erred by 0.2 eV without bias for 29 common s–p semiconductors, where r²SCAN was 0.55 too low. mBJ averaged 0.7 too low for wide-gap insulators, 0.4 for empty d shells and 1.3 for copper(I). Open d shells can be far off. VASP gives the potential and its levels, and our own scripts find the band edges.", "caveats": ["The authors of mBJ fitted its two parameters to the measured band gaps of 23 solids, and this crystal may have been among them."]}, "structure": {"cell": {"a": 6.002, "c": 11.954}, "sites": [["Cu", "4a", 0, 0, 0], ["Ga", "4b", 0, 0, 0.5], ["Te", "8d", 0.2382, 0.25, 0.125]], "relaxed_in": "r²SCAN+rVV10", "starting_structure": "a calculated one from the Materials Project"}, "values": {"band_gap_in_mBJ_in_eV": 1.16, "excess_of_the_least_direct_gap_over_the_band_gap_in_mBJ_in_eV": 0}, "notes_on_the_results": {"notes": ["Band gap in mBJ, by VASP, on the structure that r²SCAN+rVV10 gave: 1.16 eV, direct, at Γ.", "The potential's strength c, which follows from the cell's mean of |∇ρ|/ρ, is 1.23. Becke and Johnson's own potential has c = 1.", "Band gap in r²SCAN+rVV10 itself, by our DFT code in the ground state: 0.78 eV, direct, at Γ."]}, "run_times": {"this_calculation": ["VASP, mBJ ground state and band-edge search (8 atoms, 5×5×5 k-mesh): 98 s on 16 vCPUs (Intel Xeon)."]}}